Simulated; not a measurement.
{"film": "MoSi2", "face": "tetragonal MoSi₂(110)", "precursor": "MoH2Cp2", "co_reactants": ["SiH3N(CH3)2"], "abbreviations": {"CpH": "cyclopentadiene, C5H6", "Cp": "cyclopentadienyl, C5H5"}, "about": "A calculated cycle of thermal atomic layer deposition (ALD), in growth on one face of the film itself, so it says nothing of nucleation on another material. Its values are calculated, and use a measurement only where they say so. The precursor and the process may never have been tried, and volatility wasn't calculated. * marks an adsorbed species, (g) a gas and (s) a solid. Formulas show which atoms are joined, and no multiple bonds.", "caveat": "In rev-vdW-DF2's tests of this slab with Cl, CO and an adatom, a finer k-mesh than the energies' moved an energy of adsorption by up to 0.005 eV (0.2%), a wider cell (where the site was the same) by 0.007 eV (0.3%), and more held layers by 0.04 eV (2.1%), where the percentages are of those energies' mean size. The film is taken to be this form of the crystal, though it may grow in another, or be amorphous.", "series": ["Thermal ALD on tetragonal MoSi₂(110) with SiH3N(CH3)2, in which the metal's precursor changes", "Thermal ALD on tetragonal MoSi₂(110) from MoH2Cp2, in which the co-reactant changes", "Thermal ALD from MoH2Cp2 and SiH3N(CH3)2, in which the film or its face changes"], "conditions": "MoH2Cp2 at 10 Pa for 2 s, then SiH3N(CH3)2 at 100 Pa for 10 s, each followed by 5 s in vacuum.", "method": {"slab": "The slab was cut from the crystal at rev-vdW-DF2's lattice (a = 3.215, c = 7.867 Å), and is 6.8 Å thick, with its lowest 50% of atoms held and Mo and Si outermost. In rev-vdW-DF2 its surface energy is 8% above that of the lowest face that was tried, (112), at chemical potentials midway between those of the film's equilibria with its two neighbouring solids.", "dft": "Plane-wave PAW DFT in our DFT code. Each adsorbed fragment and each step was calculated alone on a slab about 11 to 14 Å wide. Learned potentials proposed poses and paths, and rev-vdW-DF2 gave the structures and the adsorbates' harmonic vibrations. r²SCAN+rVV10, optB88-vdW and RPBE are single points on those. optB88-vdW is close kin to rev-vdW-DF2, so their agreement shows little. RPBE has no dispersion, and can leave a molecule unbound on those structures, which acts as a false barrier to its landing, so its kinetics means little for bulky precursors.", "network": "The steps were listed by rule: the loss of each ligand, the scissions of small fragments, chosen transfers of H and of ligands, and the ways to volatile products. A step outside that list may be faster. A metal complex or silane that any of our cycles doses is taken only in the pose in which it lands, even where a step makes it on the face. Some have a form that is lower by 0.2 to about 2 eV, so such a step can be far too slow. A larger ligand breaks down only by the one or two routes that a rough search with the learned potential PET-MAD found easiest, and takes H in one order. That choice matters: for one Ru precursor, adding other cycles' carbon fragments cut the growth 7 to 600 times, and the precursor's own deposition thousands of times.", "rates": "Harmonic transition-state theory, on the adsorbates' own modes less a saddle's lowest, with those under 50 cm⁻¹ raised to that, and ideal gases with their full entropy. There's no tunnelling, and equivalent paths count once. Diffusion and a molecule's landing in its adsorbed state are assumed to have no barrier. An atom joins or leaves a solid, with no barrier, as a bare adatom. On a flat face a lone one usually lies well above the solid, so the last ligand may leave more easily at a real step or island. A metal atom can also do so with one of the face's O, as at a kink, and in a further run with one halogen. Either can give etching, which may or may not be real. Where DFT's layers of a compound film's own elements, or of Al or Zn, gather into islands, atoms also pass straight between those and the solids, which can speed etching as well as growth, though a step's values are a lone adatom's. Other atoms first have to leave theirs.", "simulation": "Our own mean-field rate equations, with 15 sites a nm² and nothing fitted to measurements, ran from the clean face for up to 100 cycles. Residues can go on building up for thousands, so even a growth that isn't marked as still changing may later fall, or stop. By-products never return, one with a metal, Si or B but no C or H leaves no faster than its vapour pressure in that functional allows (where it isn't also a reactant, and the calculated solids and 100 Pa of O2 can make it up; RPBE's is often many powers of ten above the others', and can give false etching), and the face keeps its structure. In a cycle, residues stay on top and block the face, and a solid that their chemical potentials favour is only noted. The precursor was also run by itself, on the steps that all its cycles on this face share, and once more with its metal's carbides, nitrides, oxides and phosphides free to grow and one atomic layer of the film within reach. Any carbon of its own can also become graphite, with no barrier, in a third such run, and in no other. In those three its own O, and its N except on a nitride, are crowded as its other fragments are. No other solid has a surface of its own, so the model can miss the growth of an oxide that ends a real window. The cycles ended sooner only where they repeated exactly, or were very slow to integrate. Any others are marked as still changing if their deposit varied by over 5% plus 0.005 atoms a nm² in the last 30, unless they swing. A swing's mean can depend on the time steps. The metal and each calculated compound of the film's two elements can grow, with no barrier to nucleation or to mixing, though a bare metal atom reaches a compound only through its pure solid, and one atomic layer of the earlier film can react in each cycle, or in the whole of a reactant's run by itself. Many windows rest on that depth. Si or B that nothing takes up stays adsorbed, so its dose limits itself by assumption. Bare foreign adatoms that are under 1e-20 a site name no solid, unless the face also holds islands of them, or bare carbon chains.", "crowding": "A fragment's binding weakens as in DFT's layers of it, or of one with the same two or more atoms other than H, and steeply beyond the densest, which a small cell can make too sharp for a large ligand. Any other, and NH3, is raised by the layer's spreading pressure times its van der Waals footprint, and if it's volatile by at most its binding. Any attraction in DFT's layers is left out, unless single atoms gather into islands. A gas with a calculated vapour pressure counts as volatile above 1e-4 Pa, a sharp switch that can itself start or stop the growth. Only this cycle's own layers lend their curves, so another cycle on this face may crowd the same fragment differently. A molecule that may lie on top of the layer takes almost no room, so one that evaporates slowly can pile up past a layer. A metal complex's saddle is raised as its reactants are, and any other by the mean of its two sides. There are no hydrogen bonds between unlike species, so NH3 and H2O are hindered too much. In 5678 of our rev-vdW-DF2 calculations of a fragment or a saddle in a layer of another, made after this rule was chosen, the mean rise was 0.52 eV, and 0.80 eV by this rule, whose mean error was 0.50 eV (77% of the rises' mean size). 40% of those layers were of O, CO, Cl or F, and 75% on pure metals. A full layer can jam, since a step's products need their whole size in it, which can give a false lack of growth. Growth can be very sensitive to those sizes: making one residue 7% smaller cut one cycle's a hundredfold, and giving fragments that differ only in H their own sizes, in place of one, moved some onsets by over 200 K, in several functionals alike. The model also assumes that H crowds only H, that bare metal atoms crowd only each other, that a co-reactant's own O, N, halogen, Si, B, Al or Zn species crowd only each other (but for O beside a halide or oxide precursor), and that all the rest crowd each other. In DFT's layers those groups do crowd each other. The assumption stands in for a real layer's defects and for reactions on top of it, so the groups' amounts can add up to more than a real face holds. One further run has a single group. Where a layer was calculated in two cells, and its lone fragment binds more strongly in the wider one than in the narrower, that gain is left out, as is any smaller repulsion."}, "checks_against_measurements": ["This model missed our pass mark against published processes (70% of each outcome right, and temperatures within 50 K, better than guessing their median and 75% in order). So did an earlier version, whose cases guided its changes. It ran at its own doses, on flat faces, and is fitted to no case, but wasn't built blind to any. Growth counted, self-limited or not, at any temperature that the paper tried, unless one foreign solid stayed favoured. The figures are rev-vdW-DF2's. Its new cases are too few for a pass. Of 6 processes that grew the metal, it grew it in 3, but all of those are just old cases with one more dose. In 6 that grew an oxide or a nitride, it grew no metal, but nothing else either. For 7 precursors, its temperatures of decomposition were a mean 219 K from the published ones (42% of the absolute temperature; +162 K with its sign), or 120 K (23%; +40 K) if their carbon can become graphite, against 85 K for guessing their median. Many of the published ones are only upper bounds, and one is disputed. On the old cases, which are no test of the changes, it grew the metal in 19 of the 24 that did (RPBE in 4, and rev-vdW-DF2 in 2 if every adsorbate crowds every other), and wrongly in 3 of the 11 that didn't. It was off by 78 K (16%; +58 K) in 18 lowest reported temperatures of growth, against 47 K for guessing, and by 267 K (50%; +255 K) in 8 of decomposition, or 126 K (24%; +37 K) with graphite, against 86 K. Temperatures outside 50 to 650 °C count as those ends, and without graphite 9 of the 15 precursors didn't decompose below 650 °C. Most of the processes that grew the metal burn the ligands of Ru, Rh or Ir, and none confirms the model's growth from a chloride, or of a silicide or an aluminide.", "The model also missed our pass mark on published processes for Co, Cu, Ni, Pt, W and four nitrides, with no silicide or aluminide among them. They were listed beforehand, but the model was then changed after runs on closely related cycles, and a few weren't calculated. In rev-vdW-DF2 it grew the metal in 13 of 15 that did (7 if every adsorbate crowds every other, and 4 in RPBE), though two of those were only a Cu precursor's own decomposition. The count stayed at 13 until more of nitrogen's steps were added, which made it 14, but that came after these results had been seen, so the gain is no test. It grew the metal in just 2 of 12 more that had been set aside as poorer tests. It grew a conducting nitride in 2 of 10 that did, and only from 450 °C. Of 28 that gave an oxide, another nitride or nothing, it wrongly grew the conductor in 11 (4 with that crowding), and nothing in 14. With O₂ or O₃ as the only co-reactant, all 12 processes of Co, Cu, Ni and W really gave oxides, but it gave the metal in 7. It was off by a mean 122 K (23% of the absolute temperature; +89 K with its sign) in 11 lowest reported temperatures of growth, most of all on the nitrides, against 79 K for guessing their median. In 11 temperatures of decomposition, many only bounds and none on Cu or Ni, it was off by 264 K (51%; +264 K), or 135 K (26%; +84 K) with graphite, against 66 K. Those figures count as 650 °C the 2 that didn't grow below that, and the 7 that didn't decompose (1 with graphite).", "Against the tabulated enthalpies of 26 whole reactions of 12 precursors (halides, carbonyls and RuO₄), for each molecule of precursor, the mean absolute error was 1.57 eV (47% of the mean size) in rev-vdW-DF2, 1.59 (47%) in r²SCAN+rVV10, 1.94 (57%) in optB88-vdW and 1.76 (52%) in RPBE. Every one was too far uphill in every method, so the methods' spread doesn't show this error. VASP repeated three of them in all but RPBE, and was a further 0.05 to 0.36 eV uphill (2% to 13% of the error). In rev-vdW-DF2, 93 differences between them of over 0.3 eV (5.1 on average) were 15% off, and 95% had the right sign. So rev-vdW-DF2 missed our pass mark (0.5 eV and 15%). For 3 that burn two precursors' ligands, the mean absolute error was 5.53 eV (8.9% of the mean size) in rev-vdW-DF2, 4.46 (7.1%) in r²SCAN+rVV10, 5.67 (9.1%) in optB88-vdW and 4.88 (7.8%) in RPBE. So rev-vdW-DF2 missed our pass mark (the same).", "Against 15 barriers of small molecules on Ru, Rh, Ir and NiAl, derived from measurements (three are those of functionals that match molecular beams, one of them RPBE), the mean absolute error was 0.41 eV (46% of the mean size) in rev-vdW-DF2, 0.50 (55%) in r²SCAN+rVV10, 0.35 (39%) in optB88-vdW and 0.16 (18%) in RPBE. On average rev-vdW-DF2 put the 7 from the gas 0.56 eV (77%) too low, the 5 splittings on the surface 0.29 eV (31%) too low and the 3 recombinations 0.28 eV (22%) too high. In rev-vdW-DF2, 29 differences between them of over 0.2 eV (0.87 on average) were 58% off, and 86% had the right sign. So rev-vdW-DF2 missed our pass mark (0.2 eV and 25%, with differences under 50% off and 85% right in sign). RPBE met it. Trends between faces are barely tested. No measured case had a halogen, a precursor or a large ligand, or was on Mo or a silicide.", "Against 9 binding energies of H, O and small molecules on Ru, Rh and Ir, derived from measurements, the mean absolute error was 0.33 eV (29% of the mean size) in rev-vdW-DF2, 0.49 (43%) in r²SCAN+rVV10, 0.33 (29%) in optB88-vdW and 0.29 (25%) in RPBE. In rev-vdW-DF2, all of them were too strong. RPBE's error is mostly that of NH₃ and two alkanes, which it binds too weakly or not at all. In rev-vdW-DF2, 7 differences between them of over 0.2 eV (0.61 on average) were 25% off, and 100% had the right sign. So rev-vdW-DF2 missed our pass mark (0.2 eV and 25%, with differences under 50% off and 85% right in sign). Trends between faces are barely tested. No measured case had a halogen, a precursor or a large ligand, or was on Mo or a compound."], "this_network": {"fragments": 90, "steps": {"with a saddle": 133, "with an estimated top": 3}, "layers": 17}, "how_steps_are_given": "Each functional's list is the reaction energy and the barrier (electronic, in eV), and log10 of the rate constant per second at 200, 300 and 400 °C. All are for the bare face, and count from reactants that lie apart, so crowding changes them. A rate is the constant times each reactant's coverage, and a landing's is for one site at its dose's pressure. The bonds and the prefactor are rev-vdW-DF2's, and the prefactor goes with the electronic barrier at 300 °C. The lists of fastest steps rank only scissions, chosen transfers and desorption, and not additions or most other reverse steps, which may be faster.", "cycle": {"simulation": "rev-vdW-DF2's at 400 °C", "outcome": "no growth of MoSi2, with solid C favoured", "route": "A closed route for one unit of film, which doesn't run at any useful rate. It's pieced together from the commonest steps in any of that simulation's cycles, with a preference for taking up a co-reactant and for ordinary by-products.", "net": {"reaction": "MoH2Cp2(g) + 2 SiH3N(CH3)2(g) → MoSi2(s) + 2 CpH(g) + 2 CH3NCH2(g) + 4 H2(g)", "electronic energy, and free energy at 200, 300 and 400 °C with each gas at 1 bar, in eV": {"rev-vdW-DF2": [1.37, -2.12, -2.76, -3.4], "r²SCAN+rVV10": [1.78, -1.7, -2.35, -2.99], "optB88-vdW": [1.73, -1.75, -2.39, -3.04], "RPBE": [0.86, -2.62, -3.27, -3.91]}, "agreement": "The functionals agree on the sign at 300 °C, where they differ by up to 0.92 eV, or 34% of its mean size.", "by_other_methods": {"about": "Enthalpy at 298 K, partly from measurement. The gases and the solid's free atoms are in each method, in Gaussians, with rev-vdW-DF2's vibrations. The atoms condense by their elements' measured enthalpies of sublimation (CRC Handbook, 2000), and a compound forms from its elements in rev-vdW-DF2. It has no spin–orbit coupling, whose lowering of a heavy atom would put deposition further downhill. No rate or simulation uses it. Against the tabulated enthalpies of 12 reductions of gaseous halides and oxides by H₂, the mean absolute error was 0.46 eV (20% of the mean size) in ωB97M-V, 0.55 (23%) in ωB97M(2) and 0.35 (15%) in CCSD(T). So ωB97M-V missed our pass mark (0.5 eV and 15%). On the 26 reactions by which the slabs' methods were checked, the mean absolute error was 0.72 eV (21% of the mean size) in ωB97M-V, 0.85 (25%) in ωB97M(2) and 0.32 (9.4%) in CCSD(T). On the 3 that burn ligands, the mean absolute error was 1.68 eV (2.7% of the mean size) in ωB97M-V, 1.68 (2.7%) in ωB97M(2) and 0.32 (2.1%) in CCSD(T) (on the 1 that gave a value). No scored case had Rh or Ir.", "enthalpy_at_25_°C_eV": {"CCSD(T)": 0.69, "ωB97M-V": 0.75, "ωB97M(2)": 1.32}}}, "doses": [{"dose": "MoH2Cp2", "sum": "MoH2Cp2(g) + 4 Si* → MoSi2(s) + 2 cyclo[CH(Si)CHCHCHCH]* + H2(g)", "steps": [{"step": "MoH2Cp2(g) → MoH2Cp2*", "rev-vdW-DF2": [-2.82, 0.0, 3.7, 3.7, 3.7], "r²SCAN+rVV10": [-2.84, 0.0, 3.7, 3.7, 3.7], "optB88-vdW": [-2.83, 0.0, 3.7, 3.7, 3.7], "RPBE": [-0.8, 0.0, 3.7, 3.7, 3.7]}, {"step": "MoH2Cp2* → MoH2(Cp)* + (Cp)*", "rev-vdW-DF2": [-0.28, 0.35, 9.3, 10.0, 10.4], "r²SCAN+rVV10": [-0.41, 0.33, 9.6, 10.2, 10.6], "optB88-vdW": [-0.13, 0.31, 9.7, 10.3, 10.7], "RPBE": [-0.17, 0.21, 10.8, 11.2, 11.4], "bonds_at_the_saddle": "Mo–C 2.99 Å", "log10_prefactor": 13.0}, {"step": "MoH2(Cp)* → MoH(Cp)* + H*", "rev-vdW-DF2": [-0.13, 0.37, 9.6, 10.2, 10.7], "r²SCAN+rVV10": [-0.1, 0.36, 9.6, 10.3, 10.7], "optB88-vdW": [-0.17, 0.38, 9.4, 10.1, 10.6], "RPBE": [-0.13, 0.36, 9.7, 10.3, 10.7], "bonds_at_the_saddle": "Mo–H 2.97 Å", "log10_prefactor": 13.4}, {"step": "MoH(Cp)* → Mo(Cp)* + H*", "rev-vdW-DF2": [0.81, 0.81, 5.9, 7.5, 8.6], "r²SCAN+rVV10": [0.91, 0.91, 4.9, 6.6, 7.9], "optB88-vdW": [0.74, 0.74, 6.6, 8.0, 8.9], "RPBE": [0.62, 0.62, 7.6, 8.8, 9.6], "bonds_at_the_saddle": "Mo–H 2.71 Å", "log10_prefactor": 14.6}, {"step": "Mo(Cp)* → Mo(cyclo[CCHCHCHCH])* + H*", "rev-vdW-DF2": [0.33, 0.77, 5.2, 6.4, 7.2], "r²SCAN+rVV10": [0.4, 0.84, 4.5, 5.8, 6.7], "optB88-vdW": [0.39, 0.9, 3.8, 5.2, 6.2], "RPBE": [0.61, 1.07, 2.1, 3.8, 5.0], "bonds_at_the_saddle": "C–H 1.69 Å", "log10_prefactor": 13.2}, {"step": "Mo(cyclo[CCHCHCHCH])* → Mo* + cyclo[CCHCHCHCH]*", "note": "Its top is the highest of several saddles.", "rev-vdW-DF2": [1.36, 1.9, -7.9, -4.4, -1.9], "r²SCAN+rVV10": [1.53, 2.16, -10.7, -6.7, -3.9], "optB88-vdW": [1.37, 1.92, -8.1, -4.5, -2.0], "RPBE": [1.66, 2.28, -11.9, -7.7, -4.7], "bonds_at_the_saddle": "Mo–C 2.91 Å", "log10_prefactor": 12.3}, {"step": "2 H* → H2*", "rev-vdW-DF2": [-0.14, 0.15, 11.0, 11.3, 11.5], "r²SCAN+rVV10": [-0.21, 0.1, 11.5, 11.7, 11.8], "optB88-vdW": [-0.1, 0.22, 10.3, 10.7, 11.0], "RPBE": [-0.2, 0.11, 11.4, 11.6, 11.8], "bonds_at_the_saddle": "H–H 1.38 Å", "log10_prefactor": 12.6}, {"step": "H2* → H2(g)", "rev-vdW-DF2": [0.61, 0.61, 8.6, 9.6, 10.3], "r²SCAN+rVV10": [0.69, 0.69, 7.7, 8.9, 9.7], "optB88-vdW": [0.55, 0.55, 9.3, 10.1, 10.7], "RPBE": [0.38, 0.38, 11.1, 11.6, 12.0], "log10_prefactor": 15.0}, {"step": "Mo* → Mo(s)", "reaction_energy_eV": {"rev-vdW-DF2": -1.89, "r²SCAN+rVV10": -2.04, "optB88-vdW": -1.8, "RPBE": -1.8}}, {"step": "1/2 Mo(s) + Si* → 1/2 MoSi2(s)", "times": "2", "reaction_energy_eV": {"rev-vdW-DF2": -0.36, "r²SCAN+rVV10": -0.43, "optB88-vdW": -0.25, "RPBE": -0.44}}, {"step": "Mo(Cp)* + cyclo[CCHCHCHCH]* → Mo(cyclo[CCHCHCHCH])(Cp)*", "rev-vdW-DF2": [-0.27, 0.55, 7.7, 8.6, 9.2], "r²SCAN+rVV10": [-0.25, 0.55, 7.7, 8.6, 9.2], "optB88-vdW": [-0.21, 0.6, 7.2, 8.2, 8.9], "RPBE": [-0.11, 0.74, 5.7, 6.9, 7.8], "bonds_at_the_saddle": "Mo–C 2.90 Å", "log10_prefactor": 13.4}, {"step": "Mo(cyclo[CCHCHCHCH])(Cp)* + H* → MoCp2*", "rev-vdW-DF2": [0.26, 0.64, 6.2, 7.3, 8.1], "r²SCAN+rVV10": [0.21, 0.6, 6.6, 7.6, 8.4], "optB88-vdW": [0.2, 0.6, 6.6, 7.7, 8.4], "RPBE": [0.03, 0.47, 7.9, 8.8, 9.3], "bonds_at_the_saddle": "C–H 1.61 Å", "log10_prefactor": 12.9}, {"step": "MoCp2* → Mo(Cp)* + (Cp)*", "rev-vdW-DF2": [0.05, 0.67, 6.2, 7.5, 8.4], "r²SCAN+rVV10": [0.05, 0.72, 5.7, 7.1, 8.1], "optB88-vdW": [0.05, 0.62, 6.8, 8.0, 8.8], "RPBE": [0.07, 0.77, 5.1, 6.6, 7.6], "bonds_at_the_saddle": "Mo–C 3.08 Å", "log10_prefactor": 13.4}, {"step": "(Cp)* + Si* → cyclo[CH(Si)CHCHCHCH]*", "times": "2", "rev-vdW-DF2": [0.37, 0.7, 6.9, 8.2, 9.2], "r²SCAN+rVV10": [0.37, 0.83, 5.5, 7.1, 8.2], "optB88-vdW": [0.29, 0.61, 7.9, 9.1, 9.9], "RPBE": [0.03, 0.46, 9.5, 10.4, 11.0], "bonds_at_the_saddle": "Si–C 2.51 Å", "log10_prefactor": 14.4}]}, {"dose": "SiH3N(CH3)2", "sum": "2 cyclo[CH(Si)CHCHCHCH]* + 2 SiH3N(CH3)2(g) → 2 CpH(g) + 2 CH3NCH2(g) + 3 H2(g) + 4 Si*", "steps": [{"step": "cyclo[CH(Si)CHCHCHCH]* → (Cp)* + Si*", "times": "2", "rev-vdW-DF2": [-0.37, 0.33, 9.8, 10.4, 10.8], "r²SCAN+rVV10": [-0.37, 0.47, 8.4, 9.2, 9.8], "optB88-vdW": [-0.29, 0.32, 10.0, 10.6, 11.0], "RPBE": [-0.03, 0.42, 8.8, 9.6, 10.1], "bonds_at_the_saddle": "Si–C 2.51 Å", "log10_prefactor": 13.3}, {"step": "SiH3N(CH3)2(g) → SiH3N(CH3)2*", "times": "2", "rev-vdW-DF2": [-1.8, 0.0, 5.0, 4.9, 4.9], "r²SCAN+rVV10": [-1.9, 0.0, 5.0, 4.9, 4.9], "optB88-vdW": [-1.71, 0.0, 5.0, 4.9, 4.9], "RPBE": [-0.54, 0.0, 5.0, 4.3, 3.7]}, {"step": "SiH3N(CH3)2* → SiH2N(CH3)2* + H*", "times": "2", "rev-vdW-DF2": [-0.05, 0.21, 9.8, 10.2, 10.4], "r²SCAN+rVV10": [0.03, 0.25, 9.4, 9.8, 10.2], "optB88-vdW": [-0.1, 0.22, 9.7, 10.1, 10.3], "RPBE": [-0.03, 0.26, 9.3, 9.8, 10.1], "bonds_at_the_saddle": "Si–H 1.92 Å", "log10_prefactor": 12.0}, {"step": "SiH2N(CH3)2* → SiHN(CH3)2* + H*", "times": "2", "rev-vdW-DF2": [-0.02, 0.35, 11.1, 11.6, 12.0], "r²SCAN+rVV10": [-0.08, 0.33, 11.3, 11.8, 12.2], "optB88-vdW": [0.04, 0.47, 9.9, 10.6, 11.2], "RPBE": [0.02, 0.22, 12.5, 12.8, 13.0], "bonds_at_the_saddle": "Si–H 2.43 Å", "log10_prefactor": 14.7}, {"step": "SiHN(CH3)2* → SiN(CH3)2* + H*", "times": "2", "rev-vdW-DF2": [0.06, 0.12, 13.0, 13.1, 13.1], "r²SCAN+rVV10": [0.18, 0.18, 12.0, 12.3, 12.6], "optB88-vdW": [0.07, 0.15, 13.0, 13.1, 13.1], "RPBE": [0.16, 0.16, 12.2, 12.5, 12.8], "bonds_at_the_saddle": "Si–H 2.45 Å", "log10_prefactor": 14.1}, {"step": "SiN(CH3)2* → N(CH3)2* + Si*", "times": "2", "rev-vdW-DF2": [0.02, 0.6, 7.3, 8.4, 9.1], "r²SCAN+rVV10": [0.07, 0.71, 6.1, 7.4, 8.3], "optB88-vdW": [0.01, 0.59, 7.3, 8.4, 9.1], "RPBE": [-0.07, 0.61, 7.2, 8.2, 9.0], "bonds_at_the_saddle": "N–Si 2.75 Å", "log10_prefactor": 13.6}, {"step": "N(CH3)2* → CH3NCH2* + H*", "times": "2", "rev-vdW-DF2": [-0.34, 0.93, 3.3, 4.8, 5.9], "r²SCAN+rVV10": [-0.47, 0.98, 2.8, 4.4, 5.5], "optB88-vdW": [-0.27, 0.94, 3.2, 4.8, 5.8], "RPBE": [0.01, 1.0, 2.5, 4.1, 5.3], "bonds_at_the_saddle": "C–H 1.66 Å", "log10_prefactor": 13.0}, {"step": "(Cp)* + H* → CpH*", "times": "2", "rev-vdW-DF2": [-0.39, 0.72, 5.4, 6.8, 7.7], "r²SCAN+rVV10": [-0.48, 0.77, 4.9, 6.3, 7.4], "optB88-vdW": [-0.4, 0.69, 5.7, 7.0, 8.0], "RPBE": [-0.49, 0.52, 7.5, 8.5, 9.2], "bonds_at_the_saddle": "C–H 1.63 Å", "log10_prefactor": 13.1}, {"step": "CpH* → CpH(g)", "times": "2", "rev-vdW-DF2": [1.79, 1.79, 0.1, 3.3, 5.5], "r²SCAN+rVV10": [1.93, 1.93, -1.4, 2.1, 4.5], "optB88-vdW": [1.69, 1.69, 1.1, 4.1, 6.2], "RPBE": [0.44, 0.44, 13.0, 13.1, 13.1], "log10_prefactor": 19.0}, {"step": "CH3NCH2* → CH3NCH2(g)", "times": "2", "rev-vdW-DF2": [2.15, 2.15, -4.0, -0.1, 2.6], "r²SCAN+rVV10": [2.36, 2.36, -6.2, -2.0, 1.0], "optB88-vdW": [2.09, 2.09, -3.3, 0.4, 3.0], "RPBE": [1.02, 1.02, 8.0, 9.8, 11.0], "log10_prefactor": 18.8}, {"step": "2 H* → H2*", "times": "3", "values": "as above"}, {"step": "H2* → H2(g)", "times": "3", "values": "as above"}]}]}, "competing_reactions": {"fastest_steps_of_each_reactant_and_ligand": {"MoH2Cp2*": [{"step": "MoH2Cp2* → MoHCp2* + H*", "rev-vdW-DF2": [0.33, 0.34, 9.7, 10.3, 10.7], "r²SCAN+rVV10": [0.35, 0.37, 9.3, 10.0, 10.5], "optB88-vdW": [0.32, 0.34, 9.7, 10.3, 10.7], "RPBE": [0.31, 0.33, 9.7, 10.3, 10.7], "bonds_at_the_saddle": "Mo–H 2.90 Å", "log10_prefactor": 13.3}, {"step": "MoH2Cp2* → MoH2(cyclo[CCHCHCHCH])(Cp)* + H*", "rev-vdW-DF2": [-0.8, 0.43, 9.7, 10.2, 10.6], "r²SCAN+rVV10": [-0.79, 0.52, 8.7, 9.4, 9.9], "optB88-vdW": [-0.66, 0.53, 8.5, 9.3, 9.8], "RPBE": [-0.66, 0.61, 7.7, 8.6, 9.2], "bonds_at_the_saddle": "C–H 1.53 Å", "log10_prefactor": 14.0}, {"step": "MoH2Cp2* → MoH2(Cp)* + (Cp)*", "values": "as above"}, {"step": "MoH2Cp2* → MoH2Cp2(g)", "rev-vdW-DF2": [2.82, 2.82, -12.8, -7.5, -3.9], "r²SCAN+rVV10": [2.84, 2.84, -13.0, -7.7, -4.0], "optB88-vdW": [2.83, 2.83, -12.9, -7.6, -4.0], "RPBE": [0.8, 0.8, 8.8, 10.3, 11.3], "log10_prefactor": 17.3}], "SiH3N(CH3)2*": [{"step": "SiH3N(CH3)2* → SiH2N(CH3)2* + H*", "values": "as above"}, {"step": "SiH3N(CH3)2* → N(CH3)2* + SiH3*", "rev-vdW-DF2": [0.22, 0.74, 4.9, 6.2, 7.2], "r²SCAN+rVV10": [0.37, 0.91, 3.0, 4.7, 5.9], "optB88-vdW": [0.2, 0.73, 5.0, 6.3, 7.2], "RPBE": [0.09, 0.78, 4.4, 5.8, 6.8], "bonds_at_the_saddle": "N–Si 2.58 Å", "log10_prefactor": 12.7}, {"step": "SiH3N(CH3)2* → SiH3N(CH3)2(g)", "rev-vdW-DF2": [1.8, 1.8, -0.5, 2.7, 5.0], "r²SCAN+rVV10": [1.9, 1.9, -1.6, 1.8, 4.2], "optB88-vdW": [1.71, 1.71, 0.4, 3.5, 5.6], "RPBE": [0.54, 0.54, 12.8, 13.1, 13.1], "log10_prefactor": 18.5}], "(Cp)*": [{"step": "(Cp)* → cyclo[CCHCHCHCH]* + H*", "rev-vdW-DF2": [-0.03, 0.89, 6.3, 7.7, 8.7], "r²SCAN+rVV10": [-0.01, 0.97, 5.5, 7.0, 8.1], "optB88-vdW": [-0.03, 0.95, 5.7, 7.2, 8.3], "RPBE": [0.02, 0.93, 5.9, 7.4, 8.4], "bonds_at_the_saddle": "C–H 1.75 Å", "log10_prefactor": 15.6}]}, "the_precursor_alone": {"about": "One dose and purge of the precursor on the clean face at 400 °C, in rev-vdW-DF2's simulation.", "gases_given_off_less_taken_up_per_nm2": {"H2(g)": 5.6, "MoH2Cp2(g)": -2.3}, "left_on_each_nm2": {"Mo(cyclo[CCHCHCHCH])*": 2.1, "cyclo[CCCHCHCH]*": 1.9, "Si*": 0.91, "cyclo[CH(Si)CHCHCHCH]*": 0.29, "CCHCHC*": 0.22, "C2*": 0.074}, "one_of_its_routes": "MoH2Cp2(g) → Mo(cyclo[CCHCHCHCH])* + cyclo[CCCHCHCH]* + 5/2 H2(g)", "steps": [{"step": "MoH2Cp2(g) → MoH2Cp2*", "values": "as above"}, {"step": "MoH2Cp2* → MoH2(cyclo[CCHCHCHCH])(Cp)* + H*", "values": "as above"}, {"step": "MoH2(cyclo[CCHCHCHCH])(Cp)* → MoH2(Cp)* + cyclo[CCHCHCHCH]*", "rev-vdW-DF2": [0.48, 1.71, -4.2, -1.1, 1.1], "r²SCAN+rVV10": [0.37, 1.75, -4.6, -1.4, 0.8], "optB88-vdW": [0.51, 1.59, -3.0, -0.1, 2.0], "RPBE": [0.51, 1.54, -2.4, 0.4, 2.4], "bonds_at_the_saddle": "Mo–C 3.23 Å", "log10_prefactor": 13.9}, {"step": "MoH2(Cp)* → MoH(Cp)* + H*", "values": "as above"}, {"step": "MoH(Cp)* → Mo(Cp)* + H*", "values": "as above"}, {"step": "Mo(Cp)* → Mo(cyclo[CCHCHCHCH])* + H*", "values": "as above"}, {"step": "cyclo[CCHCHCHCH]* → cyclo[CCCHCHCH]* + H*", "rev-vdW-DF2": [-0.57, 0.56, 9.8, 10.5, 11.1], "r²SCAN+rVV10": [-0.64, 0.55, 9.9, 10.6, 11.2], "optB88-vdW": [-0.56, 0.55, 9.9, 10.7, 11.2], "RPBE": [-0.45, 0.48, 10.6, 11.2, 11.7], "bonds_at_the_saddle": "C–H 1.66 Å", "log10_prefactor": 15.5}, {"step": "2 H* → H2*", "times": "5/2", "values": "as above"}, {"step": "H2* → H2(g)", "times": "5/2", "values": "as above"}]}, "by_thermodynamics": {"about": "Each reactant's most favourable overall reaction by itself or with the film, whatever its rate, among the calculated solids and this network's gases, by rev-vdW-DF2's free energy at 300 °C.", "MoH2Cp2": {"reaction": "2 MoSi2(s) + MoH2Cp2(g) → 3 MoC(s) + 4 SiC(s) + 3 CH4(g)", "electronic energy, and free energy at 200, 300 and 400 °C with each gas at 1 bar, in eV": {"rev-vdW-DF2": [-5.44, -6.57, -6.76, -6.95], "r²SCAN+rVV10": [-5.77, -6.89, -7.08, -7.28], "optB88-vdW": [-6.06, -7.18, -7.37, -7.57], "RPBE": [-3.39, -4.51, -4.71, -4.9]}, "agreement": "The functionals agree on the sign at 300 °C, where they differ by up to 2.66 eV, or 41% of its mean size."}, "SiH3N(CH3)2": {"reaction": "SiH3N(CH3)2(g) → 1/4 Si3N4(s) + 1/4 SiC(s) + H2(g) + 7/4 CH4(g)", "electronic energy, and free energy at 200, 300 and 400 °C with each gas at 1 bar, in eV": {"rev-vdW-DF2": [-2.97, -3.84, -4.0, -4.16], "r²SCAN+rVV10": [-3.24, -4.11, -4.27, -4.43], "optB88-vdW": [-3.0, -3.87, -4.04, -4.19], "RPBE": [-2.63, -3.5, -3.66, -3.82]}, "agreement": "The functionals agree on the sign at 300 °C, where they differ by up to 0.61 eV, or 15% of its mean size."}}, "decomposition_in_the_gas": {"method": "Single points in Gaussian bases in our DFT code, on PBE0-D3(BJ) structures, for the single steps that a search with the learned potential OrbMol-v2 found likeliest. Saddles have transition-state theory's rates, and bonds that break without one a ceiling, from rejoining at every collision. The rates are for 10 Pa of the vapour in 100 Pa of N2, and are forward ones alone, so less is lost where the products rejoin. Surfaces, chains and routes of several steps aren't counted, and can be far faster. Against 5 measured rates of silanes' and aluminium alkyls' eliminations at high pressure, the rates were off by a mean factor of 18.1 in ωB97M-V, 19.8 in PBE0-D3(BJ) and 86.0 in r²SCAN-D4. As free-energy barriers, in ωB97M-V, 8 differences between them of over 0.2 eV (0.68 on average) were 29% off, and 100% had the right sign. So ωB97M-V missed our pass mark (tenfold, with differences under 50% off and 85% right in sign). No transition metal's rate was checked, nor the slowing at low pressure. These rates aren't in the simulation.", "MoH2Cp2": {"fastest_at_400_°C": "MoH2Cp2 → MoCp2 + H2", "doubts": ["Some of these results are doubtful; see the notes after them."], "log10 of a ceiling on the calculated channels' forward rate per second at 200, 300 and 400 °C": {"ωB97M-V": [-1.3, 1.6, 3.7], "PBE0-D3(BJ)": [-1.9, 1.2, 3.3], "r²SCAN-D4": [-2.4, 0.8, 3.0], "ωB97M(2)": [-4.0, -0.6, 1.8]}, "notes_on_the_results": {"doubts": ["The fastest channel, MoH2Cp2 → MoCp2 + H2, needs a change of spin, so its real rate may be lower by many powers of ten.", "CCSD(T)'s barrier of MoH2Cp2 → MoCp2 + H2 isn't given, as its restricted orbitals can't hold opposed spins."]}}, "SiH3N(CH3)2": {"fastest_at_400_°C": "SiH3N(CH3)2 → SiHN(CH3)2 + H2", "log10 of the calculated channels' forward rate per second at 200, 300 and 400 °C": {"ωB97M-V": [-14.8, -9.8, -6.3], "PBE0-D3(BJ)": [-13.4, -8.7, -5.3], "r²SCAN-D4": [-12.9, -8.3, -4.9], "ωB97M(2)": [-15.8, -10.6, -7.0], "CCSD(T)": [-15.0, -10.0, -6.5]}}}}, "simulated_growth": {"about": "Simulated every 25 °C. Growth is the metal's atoms a nm² in the last cycle, and counts from 0.15. It's unlimited, as in chemical vapour deposition, if it's over 30 or if a dose of the precursor by itself still deposits over a quarter as much after 200 to 1,900 s of it, on the shared steps, which lack any traps or routes that this cycle's add. That deposit may then still be changing, by tenfold or more. What one reactant deposits otherwise is named at about that share, and etching is a net loss of the metal. Such rates assume an endless supply of gas. Self-limited growth needn't be saturated, since the cycle may clear the residues that stop a reactant by itself. A window is where growth is self-limited, the metal's share of the deposit is within 9 at.% of the film's, the precursor doesn't go on depositing with its residues, and no foreign solid is named. One is named only if it's favoured at the end of every dose (in unlimited growth, of the precursor's), among the elements and the incomplete set of compounds, nearly all binary, that were calculated. The face also has to hold over one atom a nm² of each of its foreign elements, even if only in whole ligands, so a solid may be favoured within a window too. Of several, the one that gains most for each of its atoms is named, though another may be more stable. All four functionals put every checked deposition from a halide, a carbonyl or RuO4 too far uphill, by about half of its enthalpy's mean size, so a lack of growth, or etching, may be false even where they agree.", "doubt": "As the precursor lands, a ligand already lets go of much of its hold on the metal, so its binding includes that, and its first barriers aren't those of the whole molecule. Whether a search finds such a form is partly chance, and can make similar precursors' binding differ by over 2 eV. The precursor's carbon has no sink in the model's main runs, so any that stays shuts the face, and limits the growth by assumption. A lack of deposition by the precursor alone, or a window's upper end, is therefore no sign that it's stable. In the other limit, if its carbon can also become graphite with no barrier, which may be too easy, the precursor alone first goes on depositing at 575 °C in rev-vdW-DF2. Only bare C atoms and chains become graphite, so any other fragments can jam the face, and delay that by over 100 K.", "rev-vdW-DF2": {"outcomes": {"50 °C": "no growth of MoSi2", "75 to 100 °C": "no growth of MoSi2, with solid SiC favoured", "125 to 650 °C": "no growth of MoSi2, with solid C favoured"}, "°C": [100, 150, 200, 250, 300, 350, 400], "Mo in a cycle": [0, 0, 0, 0, 0, 0.0067, 0], "Si in a cycle": [0, 0, 0, 0, 0, 0.013, 0], "Mo from the precursor alone, with no sink for its carbon": [0, 0, 0, 0, 0, 0.011, 0.015], "Mo from the precursor alone, if its residues can form solids, and its carbon graphite, with no barrier": [0, 0, 0, 0, 0, 0.012, 0.016], "still_changing_in_the_last_cycle": "350 °C", "C left in broken ligands by its first dose": [10, 12, 13, 13, 17, 23, 23], "at_400_°C_where_the_cycles_give_no_growth": {"left_on_each_nm2": {"Si*": 14, "cyclo[CCCHCHCH]*": 4.3, "CCHCHC*": 0.29, "C2*": 0.11}}}, "r²SCAN+rVV10": {"outcomes": {"50 to 75 °C": "no growth of MoSi2", "100 to 150 °C": "no growth of MoSi2, with solid SiC favoured", "175 to 650 °C": "no growth of MoSi2, with solid C favoured"}, "°C": [100, 150, 200, 250, 300, 350, 400], "Mo in a cycle": [0, 0, 0, 0, 0, 0, 0.0055], "Si in a cycle": [0, 0, 0, 0, 0, 0, 0.011], "Mo from the precursor alone, with no sink for its carbon": [0, 0, 0, 0, 0, 0, 0], "Mo from the precursor alone, if its residues can form solids, and its carbon graphite, with no barrier": [0, 0, 0, 0, 0, 0, 0], "still_changing_in_the_last_cycle": "425 to 450 °C", "C left in broken ligands by its first dose": [17, 17, 18, 25, 26, 27, 25], "at_400_°C_where_the_cycles_give_no_growth": {"left_on_each_nm2": {"Si*": 11, "cyclo[CCCHCHCH]*": 2.5, "Mo(cyclo[CCHCHCHCH])*": 1.9, "cyclo[CH(Si)CHCHCHCH]*": 0.53}, "most_limiting_step": "None was confirmed. Making Mo(cyclo[CCHCHCHCH])* → Mo* + cyclo[CCHCHCHCH]* ten times faster both ways raises the growth a few cycles later from 0.0054 to 0.044, the most of 10 tried that pile up no residue, but that gain fades. Over the last 20 of 200 more cycles the mean growth is 0.00022 with that haste, and 0.0032 without. No other step was followed so long."}}, "optB88-vdW": {"outcomes": {"50 °C": "no growth of MoSi2", "75 to 650 °C": "no growth of MoSi2, with solid C favoured"}, "°C": [100, 150, 200, 250, 300, 350, 400], "Mo in a cycle": [0, 0, 0, 0, 0, 0.0079, 0], "Si in a cycle": [0, 0, 0, 0, 0, 0.016, 0], "Mo from the precursor alone, with no sink for its carbon": [0, 0, 0, 0, 0, 0.0093, 0.019], "Mo from the precursor alone, if its residues can form solids, and its carbon graphite, with no barrier": [0, 0, 0, 0, 0, 0.0096, 0.021], "still_changing_in_the_last_cycle": "350 to 375 °C", "C left in broken ligands by its first dose": [18, 22, 22, 22, 23, 23, 23], "at_400_°C_where_the_cycles_give_no_growth": {"left_on_each_nm2": {"Si*": 13, "cyclo[CCCHCHCH]*": 4.2, "CCHCHC*": 0.19, "cyclo[CH(Si)CHCHCHCH]*": 0.11}}}, "RPBE": {"outcomes": {"50 to 650 °C": "no growth of MoSi2, with solid C favoured"}, "°C": [100, 150, 200, 250, 300, 350, 400], "Mo in a cycle": [0, 0, 0, 0, 0, 0, 0], "Si in a cycle": [0, 0, 0, 0, 0, 0, 0], "Mo from the precursor alone, with no sink for its carbon": [0, 0, 0, 0, 0, 0, 0], "Mo from the precursor alone, if its residues can form solids, and its carbon graphite, with no barrier": [0, 0, 0, 0, 0, 0, 0], "still_changing_in_the_last_cycle": "475 to 500 °C", "C left in broken ligands by its first dose": [11, 12, 12, 12, 12, 11, 10], "at_400_°C_where_the_cycles_give_no_growth": {"left_on_each_nm2": {"Si*": 14, "CCHCHC*": 1.4, "Mo(cyclo[CCHCHCHCH])*": 1.3, "C2*": 0.58}, "most_limiting_step": "The face is still slowly filling with C, of which the doses remove less than they bring."}}, "rev-vdW-DF2, if every adsorbate crowds every other": {"50 °C": "no growth of MoSi2", "75 °C": "no growth of MoSi2, with solid SiC favoured", "100 to 650 °C": "no growth of MoSi2, with solid C favoured"}}, "one_simulated_cycle": {"about": "Cycle 100 of rev-vdW-DF2's simulation at 400 °C, on each nm². Only the largest amounts are given.", "doses": [{"dose": "MoH2Cp2", "gases_given_off_less_taken_up": {}, "left_after_its_purge": {"Si*": 14, "cyclo[CCCHCHCH]*": 4.3, "CCHCHC*": 0.29, "C2*": 0.11}, "change_in_solids": {}}, {"dose": "SiH3N(CH3)2", "gases_given_off_less_taken_up": {}, "left_after_its_purge": {"Si*": 14, "cyclo[CCCHCHCH]*": 4.3, "CCHCHC*": 0.29, "C2*": 0.11}, "change_in_solids": {}}]}, "simulated_window_up_to_400_°C": {"rev-vdW-DF2": "none", "r²SCAN+rVV10": "none", "optB88-vdW": "none", "RPBE": "none", "agreement": "No functional has one.", "rev-vdW-DF2, if every adsorbate crowds every other": "none"}}